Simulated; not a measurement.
{"formula": "Ca5Ga2As6", "space_group": "Pbam", "property": "refractive index and optical absorption", "method": {"name": "r²SCAN by independent particles, moved to HSE06's gap, without excitons, local fields, phonons or spin–orbit coupling", "program": "dft", "known_error": "In our tests on 54 crystals with direct gaps over 1.2 eV, it missed the refractive index measured below the gap by 3% on average, while Abbe numbers were about a quarter too high, and absorption near the edge was often only half the measured."}, "notes": ["Local fields, which are strong in a molecule or a molecular ion, would lower the index most along its bonds, and can halve the birefringence.", "Coordinates of k are in the reciprocal axes of the conventional cell."], "caution": "Some of these results are doubtful; see the notes after them.", "structure": {"cell": {"a": 11.38, "b": 13.171, "c": 4.144}, "sites": [["Ca", "2a", 0, 0, 0], ["Ca", "4g", 0.0888, 0.2518, 0], ["Ca", "4g", 0.175, 0.5145, 0], ["Ga", "4h", 0.1723, 0.7121, 0.5], ["As", "4g", 0.1613, 0.8185, 0], ["As", "4h", 0.019, 0.407, 0.5], ["As", "4h", 0.1561, 0.0976, 0.5]], "relaxed_in": "r²SCAN", "starting_structure": "a measured one from the Crystallography Open Database"}, "values": {"refractive_index_at_long_wavelengths": 3.19, "electronic_permittivity": 10.2, "refractive_index_at_589_nm": 3.63, "refractive_index_at_589_nm_by_polarisation": {"along a": 3.54, "along b": 3.72, "along c": 3.67}, "birefringence_at_long_wavelengths": 0.28, "birefringence_at_589_nm": 0.182, "abbe_number": null, "onset_of_direct_absorption_at_1_per_μm_eV": 1.32, "onset_above_band_gap_eV": 0.62, "onset_of_direct_absorption_at_10_per_μm_eV": 2.2, "direct_absorption_at_589_nm_per_μm": 9.2, "efficiency_of_an_ideal_solar_cell_0.5_μm_thick_by_direct_absorption_percent": 14.5}, "ground_state": {"method": "r²SCAN", "program": "dft", "energy_above_hull_meV_per_atom": 0, "magnetic_order": "none"}, "notes_on_the_results": {"notes": ["Every transition is moved up by 0.32 eV, which makes the least direct gap 0.71 eV, as in HSE06. That is also its band gap, to within 0.02 eV.", "The transition across r²SCAN's least direct gap, at a point near k = (0, 0.44, 0), is weak: its Kane energy 2|p|²/m is 0.01 eV, as a mean over polarisations (0.00 along a, 0.00 along b and 0.03 along c). That is summed over the 2 transitions within about 0.03 eV of the lowest. The first transition at that point whose mean Kane energy is 1 eV or more lies 1.00 eV higher.", "Direct absorption that is under 1 per μm, but can still matter in a thick piece, begins at the least direct gap of 0.71 eV.", "The polarisations' onsets lie close together: their spread, from where one reaches 1 per μm to where all do, is 0.08 eV.", "Up to 8 eV, the mean ε₂, smoothed, has a peak of 17 at 4.0 eV.", "Light of 589 nm lies above the direct gap, so the index there is the real part of a complex one, which we haven't tested and which can change fast with the wavelength. The mean index rises by 0.2519 from 656 to 486 nm, for an Abbe number of 10.5, which doesn't count, since the crystal absorbs at or near those wavelengths.", "Sunlight (AM1.5G) offers 60.6 mA/cm² above the band gap of 0.70 eV, of which a film 500 nm thick on a mirror, with no reflection at its front, absorbs 38.0. With only the radiative loss of a perfect absorber with that gap, a film's efficiency would be 14.5%.", "The onsets share the error of HSE06's gap. In our tests on 27 semiconductors to which it gave under 1 eV, HSE06 missed the measured gap by 0.2 eV on average.", "The remaining notes are on the crystal's structure and ground state.", "In r²SCAN, a gap as narrow as this crystal's is often half the real one, or less."]}, "run_times": {"this_property": ["HSE06 single point with band energies (26 atoms, 24 k-points, bands at 3 k-points): 45 s on 32 vCPUs (AMD EPYC).", "r²SCAN single point with independent-particle optics, 2 runs (26 atoms, 81 k-points): 30 s (1 k-point for the optics, 83 empty bands) and 14 min (164 empty bands) on 16 vCPUs (AMD EPYC).", "Together these used 4.3 vCPU-hours."]}}